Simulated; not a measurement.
{"formula": "AlTi3S6", "space_group": "P-1", "property": "relaxed structure and formation energy", "method": {"name": "r²SCAN", "program": "dft", "known_error": "On compounds other than oxides and halides in our tests, it missed measured formation enthalpies by 0.06 eV per atom and volumes by 1.6% on average. Its competing phases and elements may have used any of our builds. Put on one zero, their energies agreed within 0.13 meV per atom in nine of ten, but about one magnetic run in fifty ended in another state."}, "notes": ["A learned potential took the relaxation's first steps, and DFT finished it. No distortion of lower symmetry was looked for, except any that an order of spins or orbitals brings, so the crystal may be unstable against one.", "The hull is built from a list of measured and predicted phases of these elements, in the same method. Most of those were relaxed by a learned potential and then loosely by DFT, which in a few left the potential's cell as it was.", "In our tests the cohesive energies of 22 transition metals missed by 0.4 eV per atom on average, and a compound carries its elements' errors in proportion.", "A label such as Ti1 counts that element's sites, in the structure's order.", "The formation energy is relative to fcc Al, ω-Ti (lower in r²SCAN than its usual form) and orthorhombic S₈.", "Our list of phases has no other structure of this formula, so none was compared.", "Its gap is called direct or indirect in the zone of the magnetic cell, which is twice as large as the crystal's primitive cell and folds its bands.", "r²SCAN can choose the wrong magnetic order, or give one to a crystal that really has none."], "caution": "Some of these results are doubtful; see the notes after them.", "structure": {"cell": {"a": 5.957, "b": 5.991, "c": 6.685, "alpha": 64.65, "beta": 63.93, "gamma": 60.26}, "sites": [["Al", "1a", 0, 0, 0], ["Ti", "1h", 0.5, 0.5, 0.5], ["Ti", "2i", 0.1605, 0.1999, 0.4788], ["S", "2i", 0.0868, 0.4041, 0.7608], ["S", "2i", 0.2394, 0.9102, 0.2551], ["S", "2i", 0.4044, 0.7637, 0.7474]], "relaxed_in": "r²SCAN", "before_relaxation": {"source": "a calculated one from the Alexandria database", "space_group": "R-3", "cell": {"a": 5.894, "c": 17.551}, "sites": [["Al", "3a", 0, 0, 0], ["Ti", "3b", 0, 0, 0.5], ["Ti", "6c", 0, 0, 0.1714], ["S", "18f", 0.0023, 0.3394, 0.7488]]}}, "values": {"formation_energy_eV_per_atom": -1.482, "energy_above_hull_meV_per_atom": 59, "cohesive_energy_eV_per_atom": 5.02, "band_gap_eV": 0.05, "gap_is_direct": false, "least_direct_gap_eV": 0.18, "density_g_per_cm3": 3.36, "volume_Å3_per_atom": 17.92, "magnetic_order": "antiferromagnetic", "kind_of_order_is_decided_in_this_method": true, "net_moment_μB_per_formula_unit": 0.0, "dimensions_of_bonding": 3, "is_polar": false, "nearest_neighbours_Å": {"Ti–S": 2.39, "Al–S": 2.4}, "neighbours": {"Al": "6 S (2 at 2.40, 2 at 2.41 and 2 at 2.43 Å) and 2 Ti at 3.02 Å [AlS₆ octahedron]", "Ti1": "6 S (2 at 2.46, 2 at 2.48 and 2 at 2.49 Å) [TiS₆ octahedron]", "Ti2": "6 S at 2.39 to 2.58 Å, 1 Al at 3.02 Å and 1 Ti at 3.20 Å [TiS₆ octahedron, angles 83 to 97°]", "S1": "3 Ti (1 at 2.39, 1 at 2.44 and 1 at 2.49 Å) and 1 Al at 2.43 Å", "S2": "1 Al at 2.41 Å and 3 Ti (1 at 2.47, 1 at 2.48 and 1 at 2.50 Å)", "S3": "1 Al at 2.40 Å and 3 Ti (1 at 2.43, 1 at 2.46 and 1 at 2.58 Å)"}, "lowest_mixture_of_other_formulas": [{"formula": "Ti2S3", "space_group": "Cc", "share_of_atoms": 0.75, "formation_energy_eV_per_atom": -1.641, "structure_is_by_analogy": true}, {"formula": "Al2S3", "space_group": "I4_1/amd", "share_of_atoms": 0.25, "formation_energy_eV_per_atom": -1.244, "structure_is_from": "the Materials Project"}], "energy_above_that_mixture_meV_per_atom": 59}, "notes_on_the_results": {"notes": ["The crystal's relaxation began in space group R-3 with 10 atoms in the primitive cell, and didn't keep that symmetry.", "Through its 6 S, Al shares faces with 2 Ti, and corners with 12 Ti. Through its 6 S, Ti1 shares edges with 6 Ti, and corners with 6 Al. Through its 6 S, Ti2 shares a face with 1 Al, edges with 6 Ti, and corners with 3 Al.", "Against the structure on which the magnetic orders were first compared, the lowest one's relaxation strains the crystal by up to 1.7% and shifts atoms by up to 0.14 Å.", "Calculated moments can open a gap as narrow as this crystal's in one that is really a metal, as r²SCAN's do in TaSe₂, though a real gap may also be wider."]}, "run_times": {"relaxation_and_ground_state": ["The learned potential PET-MAD, first guess at the structure, which DFT may not use (10 atoms): 15 s on 4 vCPUs (AMD EPYC).", "r²SCAN single point, 7 runs (10 atoms): from 10 s (200 k-points, light settings) to 26 s (200 k-points, spin-polarised, light settings) on 4 vCPUs (Intel Xeon), summing to 2.2 min.", "r²SCAN single point, 15 runs: from 7 s (10 atoms, 648 k-points) to 73 s (20 atoms, 392 k-points, spin-polarised) on 16 vCPUs, summing to 5.5 min.", "r²SCAN relaxation, 4 runs: from 7 s (10 atoms, 245 k-points, 6 steps) to 64 s (20 atoms, 120 k-points, spin-polarised, 9 steps) on 16 vCPUs, summing to 1.9 min.", "r²SCAN single point with band energies, 3 runs (20 atoms, 392 k-points, spin-polarised): from 65 s (bands at 74 k-points) to 2.7 min (bands at 360 k-points) on 16 vCPUs (Intel Xeon), summing to 5.0 min.", "Together these used 3.5 vCPU-hours."]}}